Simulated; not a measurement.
{"formula": "CaMgGa2", "space_group": "Pnma", "property": "Bader charges", "method": {"name": "r²SCAN, with Bader's analysis of the density", "program": "our DFT code", "known_error": "In our tests on over 100 crystals, our DFT code's and VASP's mean charges of an element differed by 0.01 e in the median, and by about 0.3 e at most, in perchlorates, where our DFT code's match a calculation with all the electrons."}, "notes": ["Sites are numbered by element in the order of the structure's list, and are given only where an element's atoms differ by 0.05 e or more.", "A Bader charge is not an oxidation state: in a salt it's usually smaller, and in an alloy it also counts how the atoms share the space.", "Our own script averages the atoms' charges, and gives any maximum of the density on a bond between two like atoms of a non-metal or metalloid to those atoms.", "Electrons between the atoms, as in an electride, count as an atom's unless the density has a maximum there."], "values": {"mean_charges_e": {"Ca": 1.39, "Mg": 1.42, "Ga": -1.4}, "charges_of_unlike_sites_e": {"Ga1": -1.25, "Ga2": -1.56}, "mean_basin_volumes_Å3": {"Ca": 15.6, "Mg": 8.5, "Ga": 33.8}}, "structure": {"cell": {"a": 8.12, "b": 4.199, "c": 10.744}, "sites": [["Ca", "4c", 0.1324, 0.25, 0.1342], ["Mg", "4c", 0.4946, 0.25, 0.8899], ["Ga", "4c", 0.1635, 0.25, 0.8279], ["Ga", "4c", 0.2404, 0.25, 0.4302]], "relaxed_in": "r²SCAN", "starting_structure": "a calculated one from the Alexandria database"}, "ground_state": {"method": "r²SCAN", "program": "our DFT code", "energy_above_hull_meV_per_atom": 27, "magnetic_order": "none"}, "run_times": {"this_property": ["Our DFT code, r²SCAN single point with Bader charges (16 atoms, 240 k-points): 21 s on 16 vCPUs (AMD EPYC)."]}}